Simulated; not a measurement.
{"formula": "Y5AsS4", "space_group": "Immm", "property": "orbital make-up of the electronic states", "method": {"name": "r²SCAN, with Löwdin's projections of the states", "program": "our DFT code", "known_error": "In our tests on 61 crystals, our DFT code and VASP agreed within 0.05 eV on a centre and 1 point on a share nine times in ten, but another choice of orbitals often changes a share by 10 to 60% of itself, and typically moves a centre by 0.1 eV, or by 0.3 for an early metal's d and 0.7 for a metal's p."}, "notes": ["Our DFT code projects the states on free atoms' orbitals, made orthogonal by Löwdin's method, and our own script averages over energy, so counts and shares are approximate.", "A shell's centre is the mean energy of the middle 80% of its filled states, over all its element's atoms, and its marks are the means around their 10% and 90% points. Its count includes its share of the bonds, so a formally empty shell has one too.", "Energies are from the Fermi level, and states are counted down to −17 eV. A shell may have gaps between its marks, so its centre is a mean and needn't be a level. Weight in a distant band can pull a mark far out, and the centre too.", "Densities of states are of both spins, and are converged to about 5%, except beside narrow peaks and in dips. Those at the Fermi level are averaged over about 0.1 eV, so beside a steep edge they take in its tail.", "The rest of the states lies in shells that aren't named, such as most elements' outer s, or in no orbital, as between the atoms. Most metals' empty p shells aren't projected on, so their neighbours' counts and shares take in part of that weight.", "The d shell of Y is wide enough to take in part of the neighbours' states, so its weight in the filled states and at the Fermi level can be too high."], "values": {"filled_shells": {"Y 4d": {"electrons_per_atom": 2.1, "centre_eV": null, "lower_mark_eV": null, "upper_mark_eV": -0.4}, "As 4s": {"electrons_per_atom": 1.5, "centre_eV": -11.63, "lower_mark_eV": -11.9, "upper_mark_eV": -11.0}, "As 4p": {"electrons_per_atom": 3.9, "centre_eV": -3.45, "lower_mark_eV": -4.8, "upper_mark_eV": -2.6}, "S 3p": {"electrons_per_atom": 4.7, "centre_eV": -5.52, "lower_mark_eV": -6.5, "upper_mark_eV": -4.5}}, "states_at_the_fermi_level_per_eV_per_atom": 0.41, "mean_states_per_eV_per_atom_in_ranges_from_the_fermi_level": {"−1.5 to 0 eV": 0.24, "−0.3 to 0 eV": 0.37, "0 to 0.3 eV": 0.43, "0 to 1.5 eV": 0.56}, "shares_at_the_fermi_level_percent": {"Y 4d": 83, "S 3p": 7, "As 4p": 2, "the rest": 8}, "states_at_the_fermi_level_per_eV_per_atom_of_its_element": {"Y 4d": 0.69, "As 4s": 0.005, "As 4p": 0.1, "S 3p": 0.071}}, "structure": {"cell": {"a": 3.97, "b": 5.586, "c": 19.679}, "sites": [["Y", "2a", 0, 0, 0], ["Y", "4i", 0, 0, 0.2004], ["Y", "4i", 0, 0, 0.3975], ["As", "2d", 0.5, 0, 0.5], ["S", "4j", 0.5, 0, 0.101], ["S", "4j", 0.5, 0, 0.2985]], "relaxed_in": "r²SCAN", "starting_structure": "a calculated one from the Alexandria database"}, "ground_state": {"method": "r²SCAN", "program": "our DFT code", "energy_above_hull_meV_per_atom": 3, "magnetic_order": "none"}, "notes_on_the_results": {"notes": ["Part of Y 4d lies far down, among the s bands, which pull its lower mark down to −11.1 eV, and can pull its centre too, which comes out at −4.07 eV, so neither is given as a value.", "Within 1.5 eV of the Fermi level the density of states, per eV and atom and averaged over about 0.1 eV, is highest (0.79) at the upper end of that range. Within 1.5 eV of the Fermi level it is lowest (0.11) at the lower end of that range."]}, "run_times": {"this_property": ["Our DFT code, r²SCAN single point with density of states (10 atoms, 9×9×9 k-mesh, 17×17×17 k-mesh for the density of states): 57 s on 16 vCPUs (AMD EPYC)."]}}